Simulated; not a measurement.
{"formula": "Cr3(PO4)4", "space_group": "Cccm", "property": "one free layer's structure and bands, and the energy to peel it off the crystal", "method": {"name": "r²SCAN+U+rVV10 (U = 1 eV on Cr)", "program": "dft", "known_error": "Layers with moments or a Hubbard U are all but untested against measurement, and in our tests of r²SCAN+rVV10 on others its exfoliation energies lay within the wide scatter of measurements for three crystals and 35% under the one measurement for a fourth, and of gapless layers only graphene has been compared, whose work function it put 0.3 eV too low."}, "notes": ["The layer's gap and levels depend on the Hubbard U, and on the program: in our tests on three such layers, two programs' gaps differed by 0.03 to 0.5 eV.", "The layer's values leave out spin–orbit coupling.", "The free layer keeps the order of spins that it has within the crystal, and no other was tried.", "The shortest contact between the crystal's layers is O–O.", "The layer was relaxed with about 14 Å of vacuum between its images, keeping its symmetry, and wasn't tested for distortions or unstable vibrations. Its cell is converged to about 0.3% by its stress, with any steps made between relaxations in fixed cells.", "The space group and the ground state are the bulk crystal's, as are the sizes of the errors in the later notes, though their warnings about the method hold for the layer too.", "The remaining notes are on the crystal's structure and ground state.", "r²SCAN+U+rVV10 can choose the wrong magnetic order, or give one to a crystal that really has none."], "caution": "Some of these results are doubtful; see the notes after them.", "structure": {"free_layer": {"layer_group_in_its_standard_setting": "pman", "cell": {"a": 6.266, "b": 10.541, "gamma": 90.0}, "columns": ["element", "x", "y", "height_Å", "moment_within_its_sphere_μB"], "atoms": [["Cr", 0.25, 0.25, -1.82, 1.91], ["Cr", 0.25, 0.75, -1.82, 1.91], ["Cr", 0.0, 0.0, 0.0, 2.27], ["Cr", 0.5, 0.5, 0.0, 2.27], ["Cr", 0.75, 0.25, 1.82, 1.91], ["Cr", 0.75, 0.75, 1.82, 1.91], ["P", 0.0862, 0.0, -3.09, 0.01], ["P", 0.4138, 0.5, -3.09, 0.01], ["P", 0.75, 0.25, -0.913, 0.0], ["P", 0.75, 0.75, -0.913, 0.0], ["P", 0.25, 0.25, 0.913, 0.0], ["P", 0.25, 0.75, 0.913, 0.0], ["P", 0.5863, 0.5, 3.09, 0.01], ["P", 0.9137, 0.0, 3.09, 0.01], ["O", 0.5217, 0.5, -4.416, -0.3], ["O", 0.9783, 0.0, -4.416, -0.3], ["O", 0.2368, 0.1172, -2.975, -0.14], ["O", 0.2369, 0.8828, -2.975, -0.14], ["O", 0.2631, 0.3828, -2.975, -0.14], ["O", 0.2632, 0.6172, -2.975, -0.14], ["O", 0.5596, 0.5, -1.857, -0.03], ["O", 0.9404, 0.0, -1.857, -0.03], ["O", 0.5559, 0.2251, -1.752, 0.0], ["O", 0.5559, 0.7748, -1.752, 0.0], ["O", 0.9441, 0.2748, -1.752, 0.0], ["O", 0.9441, 0.7251, -1.752, 0.0], ["O", 0.214, 0.1406, -0.164, -0.02], ["O", 0.214, 0.8594, -0.164, -0.02], ["O", 0.286, 0.3594, -0.164, -0.02], ["O", 0.286, 0.6406, -0.164, -0.02], ["O", 0.714, 0.3594, 0.164, -0.02], ["O", 0.714, 0.6406, 0.164, -0.02], ["O", 0.786, 0.1406, 0.164, -0.02], ["O", 0.786, 0.8594, 0.164, -0.02], ["O", 0.0559, 0.2749, 1.752, 0.0], ["O", 0.0559, 0.7252, 1.752, 0.0], ["O", 0.4441, 0.2252, 1.752, 0.0], ["O", 0.4441, 0.7749, 1.752, 0.0], ["O", 0.0596, 0.0, 1.857, -0.03], ["O", 0.4404, 0.5, 1.857, -0.03], ["O", 0.7368, 0.3828, 2.975, -0.14], ["O", 0.7369, 0.6172, 2.975, -0.14], ["O", 0.7631, 0.1172, 2.975, -0.14], ["O", 0.7632, 0.8828, 2.975, -0.14], ["O", 0.0217, 0.0, 4.416, -0.3], ["O", 0.4783, 0.5, 4.416, -0.3]], "relaxed_in": "r²SCAN+U+rVV10 (U = 1 eV on Cr)"}, "bulk_crystal": {"cell": {"a": 6.266, "b": 18.852, "c": 10.541}, "sites": [["Cr", "4e", 0.25, 0.25, 0], ["Cr", "8h", 0, 0.1537, 0.25], ["P", "8h", 0, 0.2987, 0.25], ["P", "8l", 0.1643, 0.0863, 0], ["O", "8l", 0.1886, 0.3486, 0], ["O", "8l", 0.234, 0.4848, 0], ["O", "16m", 0.0137, 0.0937, 0.1173], ["O", "16m", 0.0358, 0.2415, 0.1406], ["O", "16m", 0.1942, 0.3431, 0.2746]], "relaxed_in": "r²SCAN+U+rVV10 (U = 1 eV on Cr)", "starting_structure": "a calculated one from the Alexandria database"}}, "values": {"exfoliation_energy_meV_per_Å2": 9.9, "exfoliation_energy_meV_per_atom": 14, "exfoliation_energy_from_a_better_stacking_meV_per_Å2": 11.5, "layer_band_gap_eV": 0.0, "layer_states_at_fermi_level_per_eV_per_atom": 0.29, "layer_gap_of_one_spin_eV": 3.74, "layer_work_function_eV": 8.96, "layer_magnetic_order": "ferromagnetic", "layer_net_moment_μB_per_formula_unit": 6.0, "layer_thickness_between_outermost_nuclei_Å": 8.83, "layer_strain_when_freed_percent": 0.0, "layer_spacing_in_the_crystal_Å": 9.43, "shortest_contact_between_layers_Å": 2.97}, "ground_state": {"method": "r²SCAN+U+rVV10", "program": "dft", "energy_above_hull_meV_per_atom": 141, "magnetic_order": "ferromagnetic", "kind_of_order_is_decided_in_this_method": false}, "notes_on_the_results": {"notes": ["By an estimate from runs of rigid layers, the crystal would gain 1.5 meV/Å² by sliding its layers to another stacking.", "The layer is a half-metal, whose Fermi level lies in the gap of one spin.", "Its electrons with a Hubbard U keep the orbitals that they fill in the crystal.", "The remaining notes are on the crystal's structure and ground state.", "The crystal's relaxation began in space group C2/c with 46 atoms in the primitive cell, and ended within 0.03 Å of the higher symmetry of space group Cccm.", "The magnetic order is undecided, since the lowest states are too close to rank with confidence.", "The ground state's Fermi level lies about 0.9 eV below a gap of about 1.7 eV, with 6 holes between them for every 46 atoms.", "The crystal comes out as a metal with its U, which suits insulators: a U favours moments, and an order of charges or orbitals that would open a gap can be missed."]}, "run_times": {"this_property": ["r²SCAN+U+rVV10 single point, 10 runs (46 atoms, spin-polarised): from 3.2 min (54 k-points, cell with vacuum) to 12 min (378 k-points) on 16 vCPUs, summing to 62 min.", "r²SCAN+U+rVV10 relaxation in a fixed cell, 3 runs (46 atoms, 54 k-points, spin-polarised, cell with vacuum): from 3.4 min (5 steps) to 10 min (6 steps) on 16 vCPUs, summing to 19 min.", "r²SCAN+U+rVV10 single point with band energies, 2 runs (46 atoms, 54 k-points, spin-polarised, cell with vacuum): 2.9 min (bands at 10 k-points) and 15 min (bands at 66 k-points) on 16 vCPUs.", "Together these used 26 vCPU-hours."]}}